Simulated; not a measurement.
{"formula": "(ClF2)(BF4)", "space_group": "P2_1/c", "property": "Bader charges", "method": {"name": "r²SCAN+rVV10, with Bader's analysis of the density", "program": "our DFT code", "known_error": "In our tests on over 100 crystals, our DFT code's and VASP's mean charges of an element differed by 0.01 e in the median, and by about 0.3 e at most, in perchlorates, where our DFT code's match a calculation with all the electrons."}, "notes": ["Sites are numbered by element in the order of the structure's list, and are given only where an element's atoms differ by 0.05 e or more.", "A Bader charge is not an oxidation state: in a salt it's usually smaller, and in an alloy it also counts how the atoms share the space.", "Our own script averages the atoms' charges, and gives any maximum of the density on a bond between two like atoms of a non-metal or metalloid to those atoms.", "The remaining notes are on the crystal's structure and ground state.", "In a crystal of molecules, the gap in r²SCAN+rVV10 was typically 35 to 45% narrower than by G₀W₀ in our tests."], "values": {"mean_charges_e": {"B": 2.52, "Cl": 1.47, "F": -0.66}, "charges_of_unlike_sites_e": {"F1": -0.78, "F2": -0.85, "F3": -0.76, "F4": -0.85, "F5": -0.38, "F6": -0.37}, "mean_basin_volumes_Å3": {"B": 1.0, "Cl": 14.5, "F": 14.1}}, "structure": {"cell": {"a": 5.5, "b": 8.71, "c": 9.557, "beta": 115.67}, "sites": [["B", "4e", 0.0678, 0.002, 0.3183], ["Cl", "4e", 0.3302, 0.7228, 0.1131], ["F", "4e", 0.0833, 0.6562, 0.8635], ["F", "4e", 0.1375, 0.0149, 0.1977], ["F", "4e", 0.2107, 0.545, 0.2336], ["F", "4e", 0.2232, 0.0902, 0.4451], ["F", "4e", 0.4319, 0.6458, 0.5352], ["F", "4e", 0.4801, 0.2265, 0.7138]], "relaxed_in": "r²SCAN+rVV10", "starting_structure": "a calculated one from the Materials Project"}, "ground_state": {"method": "r²SCAN+rVV10", "program": "our DFT code", "energy_above_hull_meV_per_atom": 0, "magnetic_order": "none"}, "notes_on_the_results": {"notes": ["The basins leave out 3% of the cell, where the density is under 0.001 electrons per bohr³."]}, "run_times": {"this_property": ["Our DFT code, r²SCAN+rVV10 single point with Bader charges (32 atoms, 108 k-points): 26 s on 16 vCPUs (AMD EPYC)."]}}